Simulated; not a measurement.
{"formula": "Ti5Pd6Zn", "space_group": "Immm", "property": "plasma frequency and Fermi velocity", "method": {"name": "r²SCAN", "program": "The DFT code and BoltzTraP2 26.3.1", "known_error": "In our tests on 28 metals, its plasma frequencies missed the measured ones by 13% in the median and were mostly too high, most of all in the magnets Fe and FeSn, at 1.7 and 2.6 times the measured."}, "notes": ["BoltzTraP2 interpolated the bands from 4784 irreducible k-points. The sums over the Fermi surface are at 300 K, without spin–orbit coupling. The plasma frequency is Drude's, unscreened. All electrons are taken to have one mean free path λ, which isn't calculated. Correlations that make electrons heavier are left out.", "These are the figures of the magnetic order that is given, and can change much with that order.", "The remaining notes are on the crystal's structure and ground state.", "r²SCAN can give a metal moments that are too large, or that the real one lacks, and can choose the wrong order."], "caution": "The crystal's structure or ground state is in some doubt; see the notes after the results.", "structure": {"cell": {"a": 4.037, "b": 7.462, "c": 12.097}, "sites": [["Ti", "2a", 0, 0, 0], ["Ti", "4i", 0, 0, 0.326], ["Ti", "4j", 0.5, 0, 0.1582], ["Pd", "4h", 0, 0.2333, 0.5], ["Pd", "8l", 0, 0.2571, 0.1671], ["Zn", "2d", 0.5, 0, 0.5]], "relaxed_in": "r²SCAN", "starting_structure": "a calculated one from the Alexandria database"}, "values": {"plasma_frequency_eV": 2.64, "rms_fermi_velocity_1e5_m_per_s": 2.34, "resistivity_times_mean_free_path_1e-16_ohm_m2": 19.0, "lowest_plasma_frequency_eV": 2.46, "highest_plasma_frequency_eV": 2.73, "resistivity_times_mean_free_path_along_best_axis_1e-16_ohm_m2": 16.9, "resistivity_times_mean_free_path_along_worst_axis_1e-16_ohm_m2": 21.5}, "ground_state": {"method": "r²SCAN", "program": "dft", "energy_above_hull_meV_per_atom": 28, "magnetic_order": "antiferromagnetic", "kind_of_order_is_decided_in_this_method": false}, "notes_on_the_results": {"notes": ["The plasma frequency is 2.73 eV along a, 2.71 along c and 2.46 along b, with a root mean square of 2.64. On their own k-mesh, these sums have 0.74 states per eV and atom at the Fermi level.", "The resistivity times λ is 16.9 × 10⁻¹⁶ Ω m² along a, 19.3 along c and 21.5 along b, with a harmonic mean of 19.0.", "The remaining notes are on the crystal's structure and ground state.", "The magnetic order is undecided, since the lowest states are too close to rank with confidence."]}, "run_times": {"this_property": ["r²SCAN single point with band energies, 44 runs (24 atoms, 270 k-points, spin-polarised): from 58 s (bands at 48 k-points) to 3.0 min (bands at 160 k-points) on 16 vCPUs, summing to 98 min.", "BoltzTraP2, band interpolation and Boltzmann transport, 5 runs (24 atoms): from 5 s (32 bands, 48 irreducible k-points) to 26 s (36 bands, 1,782 irreducible k-points) on 4 vCPUs (AMD EPYC), summing to 53 s.", "BoltzTraP2, band interpolation and Boltzmann transport (24 atoms, 36 bands, 4,784 irreducible k-points): 2.1 min on 32 vCPUs (AMD EPYC).", "Together these used 27 vCPU-hours."]}}